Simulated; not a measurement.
{"formula": "LaRu2", "space_group": "Fd-3m", "property": "Mössbauer parameters", "of": {"nucleus": "99Ru"}, "method": {"name": "r²SCAN", "program": "dft", "known_error": "In our tests its isomer shifts missed 11 measured ones by 0.06 mm/s on average, of a range of 1.9."}, "notes": ["The parameters are for atoms at rest. Velocities are for the γ ray of 89.4 keV. The coupling is eQVzz, for the excited level's tabulated quadrupole moment Q of +231 mb (Stone, IAEA, INDC(NDS)-0833, 2021).", "The hyperfine field rests on the calculated magnetic order, leaves out its orbital and dipolar parts, which can be as large, and isn't given as a value. In our tests on two oxides, with parallel spins, it was 0.9 and 2.9 times the measured one.", "The isomer shift is against Ru metal, from the density at the nucleus by a straight line that is fitted to the measured shifts of 11 sites. Four of those are complex ions, which we calculated in salts of our own choice. We haven't compared this nucleus's calculated couplings with measured ones.", "The gradients are those of the magnetic state, whose order, uneven filling of the orbitals or slight distortion can give a site a gradient or an asymmetry that the structure's symmetry forbids.", "A range runs over a site's atoms, which the magnetic state makes differ.", "The remaining notes are on the crystal's structure and ground state.", "A real form can lie above another if it is made at high pressure or temperature. DFT can also misrank two forms, as r²SCAN puts rutile above anatase, and hcp Co above bcc."], "caution": "Some of these results are doubtful; see the notes after them.", "structure": {"origin_choice": 2, "cell": {"a": 7.69}, "sites": [["La", "8a", 0.125, 0.125, 0.125], ["Ru", "16d", 0.5, 0.5, 0.5]], "relaxed_in": "r²SCAN", "starting_structure": "a measured one from the Crystallography Open Database"}, "values": {"sites": {"Ru": {"isomer_shift_mm_per_s": {"from": 0.07, "to": 0.11}, "quadrupole_coupling_mm_per_s": {"from": -0.37, "to": -0.3}, "Vzz_1e21_V_per_m2": {"from": -4.8, "to": -3.86}, "asymmetry": {"from": 0.0, "to": 0.26}, "Vzz_axis": "along ⟨111⟩", "contact_hyperfine_field_T": null}}}, "ground_state": {"method": "r²SCAN", "program": "dft", "energy_above_hull_meV_per_atom": 62, "magnetic_order": "antiferromagnetic", "kind_of_order_is_decided_in_this_method": false}, "notes_on_the_results": {"notes": ["At Ru, a coarser mesh of k-points changes the quadrupole coupling by 0.03 mm/s.", "At Ru the calculation gives a contact hyperfine field of size 0.0 to 11.4 T.", "By Löwdin's projections, Ru's d orbitals hold 7.27 electrons, and dxy + dx²−y² − (dxz + dyz)/2 − dz² is +0.26, with z along the axis of Vzz. These counts move charge from anions to cations, so they compare only between sites with like neighbours, and to about 0.03 electron. A positive imbalance makes Vzz more positive, but uneven p orbitals, which aren't counted, often outweigh it.", "The remaining notes are on the crystal's structure and ground state.", "Another structure of this formula, one built by analogy with a form of LaOs₂, in space group P6_3/mmc, lies 25 meV per atom below the crystal.", "The magnetic order is undecided, since the lowest states are too close to rank with confidence. DFT often gives a metal weak moments that the real one lacks, so this one's may not be real.", "In its magnetic order, a distortion strains the crystal by up to 2.2%, which is averaged out in the structure that is given.", "The ground state leaves out spin–orbit coupling, which is strong on Ru, and can change or remove the moments, and with them the order and any gap."]}, "run_times": {"this_property": ["r²SCAN single point with electric field gradients, 2 runs (12 atoms, spin-polarised): 26 s (500 k-points) and 30 s (864 k-points) on 16 vCPUs (AMD EPYC).", "r²SCAN single point (12 atoms, 512 k-points, spin-polarised): 28 s on 16 vCPUs (AMD EPYC).", "Together these used 22 vCPU-minutes."]}}